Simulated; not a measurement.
{"formula": "CaRuO4", "space_group": "Pbcn", "property": "band gap", "method": {"name": "HSE06, without phonons or spin–orbit coupling", "program": "dft", "known_error": "In our one test on a magnet of a 4d or 5d metal HSE06's gap was about 2 eV wider than the measured one, and in 44 magnetic insulators of 3d metals it missed by 0.7 eV on average."}, "notes": ["HSE06's band edges were sought on its k-mesh, at points where the ground state's bands lie at or near their edges, and where its own levels pointed to a narrower gap. So a place that symmetry doesn't fix is usually taken from those bands, and is only rough.", "An atomic sphere holds only a third to three quarters of a 4d or 5d ion's spin.", "Coordinates of k are in the reciprocal axes of the conventional cell.", "The remaining notes are on the crystal's structure and ground state.", "r²SCAN can choose the wrong magnetic order, or give one to a crystal that really has none."], "caution": "The crystal's structure or ground state is in some doubt; see the notes after the results.", "values": {"band_gap_eV": 2.12, "gap_type": "indirect", "valence_top_at": "zone-boundary point k = (0, 0, 0.5)", "conduction_bottom_at": "near k = (0.5, 0.5, 0.32)", "least_direct_gap_eV": 2.16, "least_direct_gap_at": "near k = (0.5, 0.49, 0.38)", "sizes_of_the_largest_moments_within_atomic_spheres_μB": {"Ru": 0.9, "O": 0.24}}, "structure": {"cell": {"a": 5.239, "b": 12.071, "c": 4.989}, "sites": [["Ca", "4c", 0, 0.1454, 0.25], ["Ru", "4c", 0, 0.4151, 0.25], ["O", "8d", 0.2172, 0.4659, 0.514], ["O", "8d", 0.1938, 0.3124, 0.0898]], "relaxed_in": "r²SCAN", "starting_structure": "a calculated one from the Open Quantum Materials Database"}, "ground_state": {"method": "r²SCAN", "program": "dft", "energy_above_hull_meV_per_atom": 3, "band_gap_eV": 0.85, "magnetic_order": "antiferromagnetic"}, "notes_on_the_results": {"notes": ["The remaining notes are on the crystal's structure and ground state.", "The ground state leaves out spin–orbit coupling, which is strong on Ru, and can change or remove the moments, and with them the order and any gap."]}, "run_times": {"this_property": ["HSE06 single point with band energies (24 atoms, 24 k-points, bands at 5 k-points, spin-polarised): 1.8 min on 16 vCPUs (AMD EPYC)."]}}